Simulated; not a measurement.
{"formula": "Y2Pd6Ge", "space_group": "P-3m1", "property": "optical response and colour of a metal", "method": {"name": "r²SCAN", "program": "dft", "known_error": "In our tests on 21 metals, its reflectance near 633 nm missed the measured one by 4 percentage points in the median, but by 19 to 28 in copper, TiN and AuAl₂, and in an earlier test by 38 in VN."}, "notes": ["The spectrum is that of independent particles, without local fields or spin–orbit coupling. The free electrons' damping isn't calculated, but taken as 0.1 eV. The transitions between bands are smeared by 0.1 eV, and their lifetimes, which would smooth peaks and dips, are left out.", "A reflectance is a flat surface's at normal incidence, and the colour is that of its mirror reflection in daylight. They and ε are means over polarisations. The film is free-standing and has that mean ε, and the sunlight is AM1.5G. The sphere is far smaller than the wavelength, and a value for a range is a mean over photon energy.", "The lowest plasmon is taken as the first energy at which ε₁ rises through zero with an ε₂ under 2, or under 5 if that zero is sharp. The strongest peak of energy loss can lie far higher. Over 8 eV ε₁ often grazes zero, so the plasmon can be many eV wide, and another zero could have counted. Its energy hasn't been tested against measurement."], "values": {"unscreened_plasma_energy_of_free_electrons_eV": 4.27, "least_unscreened_plasma_energy_over_polarisations_eV": 2.98, "polarisation_of_plasmon_and_onset": "along c", "lowest_plasmon_eV": 10.65, "interband_onset_eV": null, "reflectance_percent": {"450 nm": 51, "550 nm": 54, "633 nm": 57, "650 nm": 57}, "permittivity_at_633_nm": {"ε1": 2.7, "ε2": 21}, "interband_ε2": {"0.5 eV": 45, "0.75 eV": 35, "1 eV": 23, "1.25 eV": 19, "1.5 eV": 20, "2 eV": 21, "3 eV": 14, "5 eV": 6.6}, "colour_CIELAB": {"L*": 79, "a*": 0, "b*": 3, "C*": 3}, "sunlight_absorbed_by_an_opaque_piece_percent": 42, "daylight_through_a_10_nm_film_percent": 22, "width_of_hyperbolic_range_eV": 0.0, "absorption_of_a_small_sphere_in_water_um2_per_um3": {"400 to 700 nm": 16, "700 to 1350 nm": 4.8}, "mean_interband_ε2_from_800_to_2500_nm": 28}, "structure": {"cell": {"a": 5.678, "c": 5.728}, "sites": [["Y", "2d", "1/3", "2/3", 0.1762], ["Pd", "6i", 0.1731, 0.8269, 0.6925], ["Ge", "1a", 0, 0, 0]], "relaxed_in": "r²SCAN", "starting_structure": "a calculated one from the Alexandria database"}, "ground_state": {"method": "r²SCAN", "program": "dft", "energy_above_hull_meV_per_atom": 35, "magnetic_order": "none"}, "notes_on_the_results": {"notes": ["The free electrons' plasma energy is 4.27 eV (3.0 across c and 6.1 along c). The plasmon is given for light polarised along c, where the crystal conducts best. That polarisation's ε₁ first rises through zero at 3.47 eV, but with an ε₂ of 7.9 that is too damped to count as a plasmon. The lowest zero that is sharp, or has little loss, is the plasmon at 10.65 eV.", "For light polarised along c, the ε₂ of the transitions between bands is already over 1 at 0.3 eV, the lowest energy that is looked at, so no onset is given. A clear window, in which it stays under 1 just above the plasmon, is looked for only where the plasmon lies under 5 eV.", "At 633 nm, by axis, ε is 7.7 + 26i across c and −7.4 + 11i along c. Depending on the polarisation, it reflects 55% across c and 61% along c, a contrast of 7 points by the unrounded values.", "The absorption of a small sphere of it in water has no strong, clear peak between 0.5 and 5 eV, but rises to 79 μm² per μm³ by 5 eV. The sphere's plasmon needs ε₁ near −3.5 and a small ε₂.", "From 0.43 eV to 2.32 eV, ε₁ is negative for one polarisation and positive for another, and that is the widest of several such stretches. But to count as hyperbolic it has to be larger in size than ε₂ in both, and no such range is 0.05 eV wide. Within that stretch it comes nearest at 1.28 eV, where ε is 13 + 23i across c and −20 + 15i along c."]}, "run_times": {"this_property": ["r²SCAN single point with independent-particle optics (9 atoms, 486 k-points, 161 bands, k·p interpolation between the k-points): 2.0 min on 4 vCPUs (AMD EPYC)."]}}